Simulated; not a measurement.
{"formula": "C20H13N3OS", "space_group": "P-1", "property": "relaxed structure and formation energy", "method": {"name": "r²SCAN+rVV10", "program": "dft", "known_error": "On molecular and organic crystals with hydrogen in our tests, none with a Hubbard U, it put 14 formation energies 0.1 eV per atom below their measured enthalpies, and made volumes 5% too small, on average. Its competing phases and elements may have used any of our builds. Put on one zero, their energies agreed within 0.13 meV per atom in nine of ten, but about one magnetic run in fifty ended in another state."}, "notes": ["The hull is built from a list of measured and predicted phases of these elements, in the same method. Most of those were relaxed by a learned potential and then loosely by DFT, which in a few left the potential's cell as it was.", "The formation energy leaves out zero-point energy, which matters with so much hydrogen.", "The cohesive energy is relative to free atoms, and not to free molecules.", "An organic compound can lie far above the hull and still keep, since its bonds change only over high barriers.", "The groups are judged by their atoms' distances, and leave out bonds to metals.", "A label such as C1 counts that element's sites, in the structure's order.", "The formation energy is relative to graphite, H₂ molecules, O₂ molecules, N₂ molecules and orthorhombic S₈.", "Our list of phases has no other structure of this formula, so none was compared."], "caution": "Some of these results are doubtful; see the notes after them.", "values": {"formation_energy_eV_per_atom": 0.064, "energy_above_hull_meV_per_atom": 297, "cohesive_energy_eV_per_atom": 5.33, "band_gap_eV": 1.72, "gap_is_direct": false, "least_direct_gap_eV": 1.75, "density_g_per_cm3": 1.53, "volume_Å3_per_atom": 9.79, "magnetic_order": "none", "covalent_groups_of_non_metals_per_formula_unit": {"C20H13N3OS": 1}, "dimensions_of_bonding": 0, "is_polar": false, "nearest_neighbours_Å": {"C–H": 1.08, "C–C": 1.21, "C–N": 1.33, "C–O": 1.36, "N–S": 1.61}, "neighbours": {"C1, C3, C6, C8, C11, C12, C18, C19 and C20": "1 H at 1.08 to 1.09 Å and 2 C at 1.38 to 1.41 Å (C–C–C 118 to 124°)", "C2, C4 and C7": "3 C at 1.39 to 1.46 Å", "C5, C9 and C15": "1 N at 1.34 to 1.35 Å and 2 C at 1.41 to 1.44 Å", "C10 and C13": "2 C (1 at 1.21 and 1 at 1.40 to 1.42 Å) (171 to 176° apart)", "C14": "1 O at 1.36 Å and 2 C at 1.39 and 1.40 Å", "C16": "1 H at 1.09 Å, 1 N at 1.33 Å and 1 C at 1.39 Å (N–C–C 124°)", "C17": "3 H (2 at 1.09 and 1 at 1.10 Å) and 1 O at 1.42 Å", "H1, H2, H3, H4, H5, H6, H7, H8, H9, H10, H11, H12 and H13": "1 C at 1.08 to 1.10 Å", "O": "2 C at 1.36 and 1.42 Å (118° apart)", "N1 and N2": "1 C at 1.34 to 1.35 Å and 1 S at 1.61 Å (C–N–S 106 to 107°)", "N3": "2 C at 1.33 and 1.35 Å (117° apart)", "S": "2 N at 1.61 Å (101° apart)"}, "lowest_mixture_of_other_formulas": [{"formula": "C", "share_of_atoms": 0.526}, {"formula": "(NH4)2S", "space_group": "Fm-3m", "share_of_atoms": 0.289, "formation_energy_eV_per_atom": -0.377, "structure_is_from": "OQMD"}, {"formula": "NH3·H2O", "space_group": "Pbca", "share_of_atoms": 0.184, "formation_energy_eV_per_atom": -0.675}], "energy_above_that_mixture_meV_per_atom": 297}, "structure": {"cell": {"a": 8.77, "b": 8.965, "c": 10.227, "alpha": 112.13, "beta": 91.66, "gamma": 91.9}, "sites": [["C", "2i", 0.0172, 0.2297, 0.1462], ["C", "2i", 0.0275, 0.5262, 0.2533], ["C", "2i", 0.0763, 0.3814, 0.1572], ["C", "2i", 0.091, 0.6813, 0.2578], ["C", "2i", 0.088, 0.4885, 0.6559], ["C", "2i", 0.1009, 0.8205, 0.3824], ["C", "2i", 0.0975, 0.7893, 0.7699], ["C", "2i", 0.1496, 0.6934, 0.136], ["C", "2i", 0.1513, 0.6442, 0.6689], ["C", "2i", 0.1634, 0.9391, 0.7822], ["C", "2i", 0.1729, 0.9614, 0.3862], ["C", "2i", 0.2212, 0.8346, 0.1382], ["C", "2i", 0.2279, 0.0639, 0.7888], ["C", "2i", 0.2376, 0.968, 0.2652], ["C", "2i", 0.3186, 0.1935, 0.7804], ["C", "2i", 0.3921, 0.461, 0.8625], ["C", "2i", 0.4058, 0.1086, 0.1679], ["C", "2i", 0.4258, 0.1569, 0.6745], ["C", "2i", 0.4822, 0.72, 0.3351], ["C", "2i", 0.5015, 0.4358, 0.7617], ["H", "2i", 0.0618, 0.1234, 0.0675], ["H", "2i", 0.0562, 0.8169, 0.4785], ["H", "2i", 0.1382, 0.5901, 0.0369], ["H", "2i", 0.1637, 0.3836, 0.0848], ["H", "2i", 0.1829, 0.0677, 0.4827], ["H", "2i", 0.2637, 0.8398, 0.0415], ["H", "2i", 0.3338, 0.1129, 0.0801], ["H", "2i", 0.3781, 0.5814, 0.9405], ["H", "2i", 0.3983, 0.7444, 0.4155], ["H", "2i", 0.4349, 0.0326, 0.6038], ["H", "2i", 0.4261, 0.4644, 0.239], ["H", "2i", 0.4754, 0.003, 0.1306], ["H", "2i", 0.4813, 0.2163, 0.2112], ["O", "2i", 0.3167, 0.1073, 0.2816], ["N", "2i", 0.1534, 0.3667, 0.5549], ["N", "2i", 0.2623, 0.6358, 0.5791], ["N", "2i", 0.3017, 0.3445, 0.8739], ["S", "2i", 0.2797, 0.4469, 0.4877]], "relaxed_in": "r²SCAN+rVV10", "before_relaxation": {"source": "a measured one from the Crystallography Open Database", "space_group": "P-1", "cell": {"a": 8.963, "b": 9.048, "c": 10.465, "alpha": 111.39, "beta": 90.22, "gamma": 91.57}, "sites": [["C", "2i", 0.0085, 0.2377, 0.1494], ["C", "2i", 0.0247, 0.5295, 0.2549], ["C", "2i", 0.0704, 0.3873, 0.1602], ["C", "2i", 0.0894, 0.6831, 0.2594], ["C", "2i", 0.0899, 0.4834, 0.6535], ["C", "2i", 0.1029, 0.8173, 0.3809], ["C", "2i", 0.1038, 0.779, 0.7668], ["C", "2i", 0.1448, 0.6973, 0.1396], ["C", "2i", 0.154, 0.6353, 0.6657], ["C", "2i", 0.1706, 0.9284, 0.7783], ["C", "2i", 0.1735, 0.9558, 0.3827], ["C", "2i", 0.2161, 0.8355, 0.1404], ["C", "2i", 0.2325, 0.0498, 0.7848], ["C", "2i", 0.2334, 0.9642, 0.2629], ["C", "2i", 0.3202, 0.1825, 0.7783], ["C", "2i", 0.384, 0.4461, 0.8628], ["C", "2i", 0.3947, 0.1069, 0.1634], ["C", "2i", 0.4248, 0.1539, 0.6745], ["C", "2i", 0.4891, 0.7213, 0.333], ["C", "2i", 0.4904, 0.428, 0.7635], ["H", "2i", 0.0458, 0.1449, 0.0816], ["H", "2i", 0.0628, 0.8128, 0.4633], ["H", "2i", 0.1333, 0.6098, 0.0552], ["H", "2i", 0.1475, 0.3901, 0.099], ["H", "2i", 0.1812, 0.0455, 0.4659], ["H", "2i", 0.2529, 0.8421, 0.0575], ["H", "2i", 0.3274, 0.1081, 0.0898], ["H", "2i", 0.3705, 0.5498, 0.9283], ["H", "2i", 0.4173, 0.7377, 0.4031], ["H", "2i", 0.4365, 0.0495, 0.6097], ["H", "2i", 0.4518, 0.4832, 0.2382], ["H", "2i", 0.4558, 0.0125, 0.1297], ["H", "2i", 0.4598, 0.2025, 0.1927], ["O", "2i", 0.309, 0.1032, 0.277], ["N", "2i", 0.1511, 0.3622, 0.5523], ["N", "2i", 0.2624, 0.6263, 0.5746], ["N", "2i", 0.2988, 0.3275, 0.8729], ["S", "2i", 0.2759, 0.4398, 0.4833]]}}, "measured": ["Measured at 200 K: a = 8.963 Å, b = 9.048 Å, c = 10.465 Å, α = 111.39°, β = 90.22° and γ = 91.57° (Neto et al., Molecular bioSystems, 2010; COD 1515904). The relaxed volume is 5.8% smaller. In the measured cell, the relaxed fractional coordinates put every atom but H within 0.16 Å of its measured place, and every H within 0.29 Å. A measured place of H is often rough, above all where it was found with X-rays, which hardly see H and put it too near the atom that it is bonded to."], "notes_on_the_results": {"notes": ["DFT reaches this structure both by itself and after a learned potential has taken the relaxation's first steps. No distortion of lower symmetry was looked for, except any that an order of spins or orbitals brings, so the crystal may be unstable against one.", "Its volume ends 6% smaller than in the measured structure from which it began. The calculation leaves out thermal and zero-point expansion.", "The strongest bonds, judged by their lengths, form separate C₂₀H₁₃ON₃S groups, and the shortest contact between those is H–H at 2.21 Å. Between atoms other than H it is O–S at 3.01 Å.", "No moments survive from a start with parallel spins.", "The band gap is indirect, from the zone-boundary point k = (0.5, 0, 0) to the zone-boundary point k = (0.5, −0.5, 0.5). The least direct gap lies at a point near k = (0.33, 0.29, −0.31). Here k is in the reciprocal axes of the conventional cell.", "In our tests on crystals of molecules, so narrow a gap in r²SCAN+rVV10 was typically 25 to 40% narrower than HSE06's, which may itself be too narrow."]}, "run_times": {"relaxation_and_ground_state": ["The learned potential PET-MAD, first guess at the structure, which DFT may not use (76 atoms): 42 s on 4 vCPUs (Intel Xeon).", "r²SCAN+rVV10 single point, 2 runs (76 atoms, 18 k-points, spin-polarised): 23 to 29 s each on 16 vCPUs (Intel Xeon).", "r²SCAN+rVV10 relaxation, 4 runs (76 atoms): from 17 s (18 k-points, 2 steps) to 87 s (18 k-points, 15 steps) on 16 vCPUs (Intel Xeon), summing to 3.9 min.", "r²SCAN+rVV10 single point with band energies, 3 runs (76 atoms, 18 k-points): from 26 s (bands at 30 k-points) to 42 s (bands at 55 k-points) on 16 vCPUs (Intel Xeon), summing to 99 s.", "Together these used 1.7 vCPU-hours."]}}